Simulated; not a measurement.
{"material": "amorphous Si₈₉Zr₁₁ oxynitride with 45% N", "family": "silicate glasses and oxynitrides", "design": {"base": "Si", "second": "Zr", "second_percent": 11, "third": null, "third_percent": 0, "fourth": null, "fourth_percent": 0, "nitrogen": 45}, "nominal_atomic_percent": {"N": 27.91, "O": 34.11, "Si": 33.81, "Zr": 4.18}, "method": "One cell of this glass, which learned potentials quenched from the melt and DFT then relaxed. One cell's values scatter about the glass's. Springs kept the hot anions from pairing. So fast a quench leaves more disorder than a real glass has, and the composition may really crystallise or unmix. VASP then calculated the cells in r²SCAN+rVV10 at one k-point, without spin. A cell counts as relaxed if no force is over 0.15 eV/Å. A learned potential proposes how the ions follow a strain or a field, and directions in which it slides are pinned. That can leave one cell's modulus a fifth too high. The moduli are Voigt's averages, an upper bound. Neighbours are counted within 1.32 times the cation's usual distance to its three nearest anions, and their means are over the cations. The mean bond length averages each kind of bond's median. The formation energy is from the elements' crystals and molecules, whose runs had their own cutoff and k-meshes, with no correction. The electrons' responses are plain r²SCAN's. The spectrum is of independent electrons on a finer mesh, with the empty bands raised by HSE06's shift. Tauc's line is fitted where α is 30,000 to 200,000 per cm, and no gap is given where it ends well below the cells' lowest transitions. The index is at 633 nm, from ε∞ in a finite field, with that spectrum's dispersion.", "check_against_measurements": {"summary": "Against measurements on dense films and bulk glasses of oxides and oxynitrides, this method's mean error, and its root-mean-square error in a change, were: density 1% low and 5% (45 cases); Young's modulus 18% low and 21% (29 cases); index 1% high and 3% (34 cases); dielectric constant κ 3% low and 37% (76 cases); Tauc gap 13% low and 23% (31 cases, and 1 with no value). Over amorphous materials of all sorts, they were 1% high and 2% for 50 bond lengths, and 1% high and 13% for 53 coordination numbers. No formation energy or thermal conductivity was compared.", "properties": {"density": {"bar": "met", "least_change_taken_as_resolved": "12%"}, "Young's modulus": {"bar": "missed, with an error in a change of 21% (23% among films), against a bar of 11% and 64% for predicting no change", "least_change_taken_as_resolved": "26%"}, "refractive index": {"bar": "missed, with an error in a change of 4.1% among films, against a bar of 3.5% and 19% for predicting no change", "least_change_taken_as_resolved": "7%"}, "dielectric constant κ": {"bar": "missed, with an error in a change of 37% (45% among films), against a bar of 15% and 90% for predicting no change", "least_change_taken_as_resolved": "57%"}, "Tauc gap": {"bar": "missed, with an error in a change of 23%, against a bar of 9% and 39% for predicting no change", "least_change_taken_as_resolved": "26%"}, "mean bond length": {"bar": "missed, with an error in a change of 2.7% among films, against a bar of 2% and 22% for predicting no change", "least_change_taken_as_resolved": "4%"}, "mean coordination number": {"bar": "missed, with an error in a change of 13% (15% among films), against a bar of 10% and 69% for predicting no change", "least_change_taken_as_resolved": "17%"}}}, "atoms_in_the_cell": {"N": 28, "O": 34, "Si": 34, "Zr": 4}, "density_g_per_cm3": 3.008, "youngs_modulus_gpa": 126.282, "mean_coordination": 4.105, "mean_bond_length_angstrom": 1.742, "formation_energy_ev_per_atom": -2.054, "static_dielectric_constant": 7.985, "refractive_index": 1.822, "tauc_gap_ev": 3.969, "bulk_modulus_gpa": 84.425, "shear_modulus_gpa": 50.484, "electronic_dielectric_constant": 3.233, "hse06_gap_between_levels_at_gamma_ev": 3.556, "failures": [], "structure_from_the_learned_potential": {"cubic_cell_side_angstrom": 10.772, "positions_angstrom": {"N": [[0.826, 7.73, 1.415], [7.533, 7.222, 10.541], [0.749, 7.626, 4.299], [9.543, 6.503, 2.638], [2.772, 4.971, 9.105], [4.105, 1.641, 2.67], [5.431, 10.062, 3.366], [7.632, 8.524, 2.434], [3.175, 6.419, 5.62], [3.311, 1.217, 10.448], [1.366, 5.428, 3.165], [9.585, 8.483, 9.221], [7.107, 1.011, 2.886], [6.685, 9.18, 8.776], [3.341, 8.323, 2.362], [1.515, 10.584, 1.451], [9.839, 1.285, 2.587], [4.082, 10.082, 8.431], [2.886, 3.617, 1.294], [0.745, 0.019, 9.318], [8.555, 0.343, 9.446], [5.508, 7.035, 1.196], [8.895, 3.483, 3.222], [8.238, 6.938, 7.705], [2.59, 9.167, 10.474], [5.077, 1.795, 4.967], [6.578, 9.886, 0.663], [9.828, 9.847, 0.717]], "O": [[10.608, 9.8, 3.356], [9.475, 2.606, 7.786], [10.052, 5.063, 4.954], [7.272, 3.321, 9.266], [5.048, 8.115, 6.798], [1.165, 1.737, 7.298], [2.996, 3.592, 4.22], [10.495, 2.468, 5.294], [5.37, 2.747, 0.493], [7.985, 2.306, 0.772], [5.116, 7.538, 4.168], [6.984, 1.942, 7.009], [10.736, 6.125, 9.039], [7.153, 4.676, 0.765], [5.853, 10.558, 6.488], [2.471, 8.472, 7.471], [0.112, 7.164, 6.76], [4.023, 5.638, 2.947], [3.359, 9.177, 5.098], [7.783, 6.14, 4.27], [5.926, 0.905, 9.546], [2.932, 6.169, 0.668], [7.824, 4.291, 6.872], [5.553, 5.083, 5.025], [0.887, 4.303, 10.4], [0.693, 4.258, 7.34], [2.504, 1.03, 5.078], [0.309, 9.887, 5.936], [5.254, 5.242, 10.037], [5.22, 5.54, 7.593], [4.085, 7.357, 9.146], [8.993, 8.45, 4.785], [0.992, 2.844, 2.985], [4.379, 1.731, 7.674]], "Si": [[6.361, 5.943, 0.19], [9.049, 5.111, 3.706], [8.354, 2.065, 2.313], [0.016, 2.76, 6.874], [0.549, 6.818, 2.813], [3.487, 7.952, 6.226], [3.905, 2.242, 1.054], [6.697, 8.217, 0.964], [3.926, 6.786, 1.796], [5.494, 1.013, 3.495], [10.579, 8.95, 4.71], [4.278, 8.877, 3.717], [7.9, 2.977, 7.813], [4.27, 5.765, 8.846], [7.866, 7.994, 8.957], [9.929, 7.165, 8.029], [5.562, 1.39, 6.541], [6.87, 3.206, 0.054], [5.51, 9.462, 7.602], [1.925, 0.057, 10.52], [4.372, 0.881, 9.12], [2.073, 8.904, 1.32], [2.444, 4.715, 0.065], [7.076, 10.564, 9.85], [10.352, 2.541, 3.662], [2.13, 3.998, 2.852], [10.64, 10.661, 2.005], [1.032, 4.892, 8.854], [8.425, 7.529, 3.575], [4.421, 6.035, 4.481], [6.854, 10.137, 2.373], [9.946, 10.286, 9.743], [3.22, 8.705, 9.015], [3.493, 2.046, 4.299]], "Zr": [[9.719, 7.874, 0.607], [6.795, 5.807, 6.438], [1.837, 0.039, 6.698], [1.05, 5.954, 5.413]]}}, "structure_relaxed_by_dft": {"cubic_cell_side_angstrom": 10.759, "positions_angstrom": {"N": [[0.812, 7.736, 1.409], [7.511, 7.21, 10.512], [0.75, 7.609, 4.296], [9.519, 6.503, 2.637], [2.762, 4.968, 9.093], [4.103, 1.652, 2.667], [5.418, 10.055, 3.371], [7.619, 8.519, 2.426], [3.177, 6.395, 5.617], [3.302, 1.227, 10.431], [1.357, 5.422, 3.162], [9.566, 8.485, 9.197], [7.101, 1.005, 2.884], [6.672, 9.185, 8.755], [3.332, 8.31, 2.37], [1.512, 10.577, 1.457], [9.824, 1.282, 2.584], [4.053, 10.082, 8.398], [2.885, 3.619, 1.293], [0.73, 0.038, 9.332], [8.534, 0.367, 9.427], [5.496, 7.02, 1.195], [8.885, 3.477, 3.225], [8.229, 6.939, 7.675], [2.591, 9.167, 10.462], [5.073, 1.818, 4.957], [6.572, 9.877, 0.654], [9.797, 9.837, 0.72]], "O": [[10.594, 9.78, 3.355], [9.482, 2.569, 7.788], [10.029, 5.056, 4.959], [7.274, 3.324, 9.256], [5.046, 8.104, 6.79], [1.205, 1.721, 7.281], [2.981, 3.601, 4.232], [10.495, 2.453, 5.291], [5.369, 2.744, 0.495], [7.983, 2.295, 0.771], [5.115, 7.52, 4.169], [6.983, 1.946, 6.994], [10.715, 6.117, 9.028], [7.144, 4.669, 0.773], [5.831, 10.558, 6.467], [2.468, 8.445, 7.467], [0.14, 7.159, 6.756], [4.02, 5.622, 2.946], [3.349, 9.161, 5.105], [7.762, 6.135, 4.271], [5.907, 0.912, 9.521], [2.908, 6.17, 0.676], [7.851, 4.283, 6.871], [5.555, 5.045, 5.017], [0.876, 4.29, 10.389], [0.683, 4.239, 7.337], [2.516, 1.015, 5.057], [0.325, 9.872, 5.938], [5.239, 5.223, 10.026], [5.225, 5.529, 7.579], [4.084, 7.344, 9.134], [8.978, 8.442, 4.787], [1.0, 2.825, 2.981], [4.37, 1.749, 7.654]], "Si": [[6.346, 5.931, 0.187], [9.033, 5.108, 3.703], [8.345, 2.064, 2.314], [0.035, 2.728, 6.874], [0.55, 6.813, 2.806], [3.484, 7.925, 6.225], [3.9, 2.242, 1.05], [6.681, 8.206, 0.95], [3.916, 6.776, 1.801], [5.49, 1.021, 3.496], [10.571, 8.934, 4.715], [4.272, 8.863, 3.721], [7.912, 2.962, 7.811], [4.265, 5.751, 8.827], [7.85, 7.992, 8.927], [9.919, 7.165, 8.01], [5.557, 1.409, 6.527], [6.869, 3.2, 0.057], [5.496, 9.462, 7.584], [1.915, 0.073, 10.515], [4.353, 0.896, 9.097], [2.073, 8.902, 1.323], [2.432, 4.715, 0.069], [7.06, 10.564, 9.833], [10.344, 2.532, 3.661], [2.124, 3.997, 2.848], [10.625, 10.646, 2.006], [1.025, 4.883, 8.845], [8.4, 7.528, 3.575], [4.423, 6.008, 4.482], [6.838, 10.124, 2.369], [9.92, 10.293, 9.73], [3.215, 8.692, 9.007], [3.489, 2.057, 4.29]], "Zr": [[9.706, 7.864, 0.599], [6.805, 5.789, 6.424], [1.885, 0.014, 6.677], [1.051, 5.926, 5.409]]}}, "run_times": ["melt and quench on the learned potential PET-MAD-S 1.6 (with VASP's single points, to correct its pressure), 6 runs (100 atoms): 5,027 to 7,615 s each on 4 vCPUs (AMD EPYC).", "r²SCAN+rVV10 relaxation in VASP, 6 runs (100 atoms): 261 to 478 s each on 16 vCPUs (AMD EPYC, Intel Xeon).", "r²SCAN response to a field in VASP, 4 runs (100 atoms): 1,221 to 2,014 s each on 16 vCPUs (AMD EPYC).", "r²SCAN+rVV10 force constants in VASP, 4 runs (100 atoms): 396 to 745 s each on 16 vCPUs (AMD EPYC).", "r²SCAN+rVV10 elastic constants in VASP, 6 runs (100 atoms): 489 to 1,071 s each on 16 vCPUs (AMD EPYC, Intel Xeon).", "HSE06 levels in VASP, 4 runs (100 atoms): 92 to 197 s each on 16 vCPUs (AMD EPYC, Intel Xeon).", "r²SCAN optical spectrum in VASP, 4 runs (100 atoms): 380 to 681 s each on 16 vCPUs (AMD EPYC, Intel Xeon)."]}